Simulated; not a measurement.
{"formula": "Ra2CrF6", "space_group": "Cmce", "property": "electric field gradients and quadrupole couplings", "method": {"name": "r²SCAN+U (U = 1 eV on Cr)", "program": "dft", "known_error": "In our tests on 74 crystals, none a known magnet or with a U, 83 quadrupole couplings lay typically 10% from the measured ones, but small ones can be far off, and in four salts with nearly degenerate d orbitals Fe's Mössbauer splittings were mostly 1.6 to 3 times too large."}, "notes": ["The gradients are for atoms at rest. Vzz is the tensor's principal value of largest size. A coupling is the size of eQVzz/h, for the isotope's tabulated quadrupole moment Q (Stone, IAEA, INDC(NDS)-0833, 2021). A site's number counts its element's sites in the structure's order.", "We haven't compared a gradient at Ra with measurement, so the known error doesn't cover it.", "The gradients are those of the magnetic state, whose order, uneven filling of the orbitals or slight distortion can give a site a gradient or an asymmetry that the structure's symmetry forbids. Where it makes a site's atoms differ, the largest is given. An NQR line leaves out the hyperfine field of that order, which would split it.", "The values leave out spin–orbit coupling.", "The remaining notes are on the crystal's structure and ground state.", "Nearly all the compounds of Ra from which the hull is built are copies of like elements' compounds, so a missing competing phase is likelier than usual.", "In our tests on five chlorides and bromides, the gap in r²SCAN with a U was up to 1.5 eV too narrow. We have tested no fluoride, whose gap may be several eV too narrow.", "r²SCAN+U can choose the wrong magnetic order, or give one to a crystal that really has none."], "caution": "The crystal's structure or ground state is in some doubt; see the notes after the results.", "structure": {"cell": {"a": 16.341, "b": 6.031, "c": 6.111}, "sites": [["Ra", "8d", 0.3492, 0, 0], ["Cr", "4a", 0, 0, 0], ["F", "8d", 0.1199, 0, 0], ["F", "8e", 0.25, 0.2482, 0.25], ["F", "8f", 0, 0.2132, 0.6613]], "relaxed_in": "r²SCAN+U (U = 1 eV on Cr)", "starting_structure": "a guess, made by putting other elements into another crystal's structure, with its cell estimated from like compounds, by learned potentials and a fit to DFT's volumes"}, "values": {"sites": {"Ra": {"Vzz_1e21_V_per_m2": 10.2, "asymmetry": 0.4}, "Cr": {"Vzz_1e21_V_per_m2": -2.1, "asymmetry": 0.46, "Vzz_axis": "at 90° to its shortest bond (to F)", "isotope": "53Cr", "quadrupole_coupling_size_MHz": 7.62, "highest_NQR_line_MHz": 3.94}, "F1": {"Vzz_1e21_V_per_m2": 3.61, "asymmetry": 0.24}, "F2": {"Vzz_1e21_V_per_m2": 0.86, "asymmetry": 0.21}, "F3": {"Vzz_1e21_V_per_m2": 5.52, "asymmetry": 0.0}}}, "ground_state": {"method": "r²SCAN+U", "program": "dft", "energy_above_hull_meV_per_atom": 23, "magnetic_order": "ferromagnetic", "kind_of_order_is_decided_in_this_method": false}, "notes_on_the_results": {"notes": ["By Löwdin's projections, Cr's d orbitals hold 4.45 electrons, and dxy + dx²−y² − (dxz + dyz)/2 − dz² is −0.64, with z along the axis of Vzz. These counts move charge from anions to cations, so they compare only between sites with like neighbours, and to about 0.03 electron. A positive imbalance makes Vzz more positive, but uneven p orbitals, which aren't counted, often outweigh it.", "The remaining notes are on the crystal's structure and ground state.", "The lowest calculated mixture of competing phases rests on the fitted energy of Cr, with which that metal's compounds are usually off by 0.1 eV for each of its atoms, and seldom by over 0.3. Alloys and other metal-rich compounds of Cr are left out in r²SCAN+U, and one of them might lower the mixture.", "The magnetic order is undecided, since the lowest states are too close to rank with confidence.", "The electrons with a U may settle in several states, and this is the lowest that a search found in this cell."]}, "run_times": {"this_property": ["r²SCAN+U single point with electric field gradients (18 atoms, 144 k-points, spin-polarised): 30 s on 16 vCPUs (Intel Xeon).", "r²SCAN+U single point (18 atoms, 144 k-points, spin-polarised): 50 s on 16 vCPUs (AMD EPYC).", "Together these used 21 vCPU-minutes."]}}